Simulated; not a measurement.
{"formula": "Ca4MgAu", "space_group": "F-43m", "property": "surface energy and work function", "of": {"face": "(1 1 0)", "terminations": ["5 Ca, with Au at 0.28 Å beneath it as cut", "Mg, with Ca6Mg2Au2 at 1.60 Å beneath it as cut"]}, "method": {"name": "r²SCAN on a slab", "program": "dft", "known_error": "In our r²SCAN tests, work functions were 0.2 eV too low on average and up to 0.7 (37 faces of 16 crystals), and five elements' mean surface energies within 21% of measurement; compounds' are untested."}, "notes": ["The surface stress is rough: in our test on one face of a metal, it went from 0.8 to 1.9 N/m with the mesh and the thickness.", "The slab's two sides differ, so its energy and stress are their means, and any pair of numbers is in the order of the terminations.", "The slab is bare and stoichiometric. A learned potential (PET-OMat) chose its cut and starting positions, from which r²SCAN relaxed it, with its middle held. A reconstruction may have been missed, and no other thickness was tried.", "The values leave out spin–orbit coupling."], "structure": {"cell": {"a": 14.633}, "sites": [["Ca", "16e", 0.0969, 0.0969, 0.0969], ["Ca", "24f", 0.3094, 0, 0], ["Ca", "24g", 0.5556, 0.25, 0.25], ["Mg", "16e", 0.3273, 0.3273, 0.3273], ["Au", "16e", 0.8902, 0.8902, 0.8902]], "relaxed_in": "r²SCAN", "starting_structure": "a calculated one from the Materials Cloud three-dimensional crystals database, as copied in the data set Massive Atomic Diversity", "slab": {"atoms": 48, "thickness_A": 10.3, "surface_cell": {"a": 10.35, "b": 14.63, "gamma": 90.0}}}, "values": {"mean_surface_energy_J_per_m2": 0.66, "work_function_eV": [2.91, 3.01], "mean_tensile_surface_stress_averaged_over_directions_N_per_m": 0.2, "outer_atoms_move_out_from_slab_middle_A": [{"Ca": -0.13}, {"Mg": -0.25}]}, "ground_state": {"method": "r²SCAN", "program": "dft", "energy_above_hull_meV_per_atom": 0, "magnetic_order": "none"}, "notes_on_the_results": {"notes": ["The cut breaks 13.2 Ca–Ca (3.70 to 3.94 Å), 8.6 Ca–Mg (3.58 to 3.72 Å) and 6.6 Ca–Au (3.01 to 3.70 Å) bonds per nm², for the two new faces together.", "Another cut of this face gives 0.65 J/m², as the mean of its two sides."]}, "run_times": {"this_property": ["The learned potential PET-OMat, first guess at the structure, which DFT may not use (24 atoms): 13 s on 4 vCPUs (Intel Xeon).", "The learned potential PET-OMat, screening and relaxations of candidate slabs, 3 runs (at most 112 atoms): from 80 s (1 face) to 4.5 min (8 faces) on 16 vCPUs (AMD EPYC), summing to 7.2 min.", "r²SCAN relaxation in a fixed cell, 7 runs (48 atoms, cell with vacuum): from 63 s (16 k-points, 4 steps) to 2.3 min (16 k-points, 5 steps) on 16 vCPUs (AMD EPYC), summing to 11 min.", "r²SCAN single point, 10 runs: from 62 s (48 atoms, 36 k-points, cell with vacuum) to 2.7 min (24 atoms, 312 k-points) on 16 vCPUs (AMD EPYC), summing to 17 min.", "Together these used 9.4 vCPU-hours.", "These runs were for 7 cuts of its faces together."]}}